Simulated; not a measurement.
{"series": "A free film of a compound in the phase tetragonal (P4₂/nmc) with (100) faces, 8 layers of cations thick, at its crystal's own lattice, with 1 × (O replaced by 2 Cl) on each face of the cell", "what_changes": "the compound", "about": "These values are gathered from the members' own records, and the series may have further members that aren't given here. A pair of members is compared in the methods that have both. The methods disagree on it if two put it in opposite orders, each by more than any stated margin, and it's otherwise too close to tell if one is within that margin. Signs are counted likewise. A percentage is null where the mean size is within the margin. Agreement between methods doesn't show that they're right.", "quantities": [{"quantity": "the mean surface energy of its two faces, against free HCl and H2O at 0 K, in J/m²", "methods_and_checks": ["Single points, in VASP unless another code is named, on r²SCAN+rVV10 structures that the learned potential PET-MAD searched, at 0 K with static nuclei. One-shot HSE06 is HSE06's energy and levels on r²SCAN+rVV10's orbitals, without self-consistency. It hasn't been checked against measurements. A search with twice the effort, from another seed, found a lower form, by over 0.02 J/m², in 3 of 34 films with an ending or moved ions that keep their phase. The largest gain was 0.09 J/m², or 8% of their mean surface energy. The records give the forms so found, but a film with no such start may have missed as much."], "members": [{"member": "HfO2", "note": "A film that we count as having left this phase is 0.09 J/m² lower in r²SCAN+rVV10.", "r²SCAN+rVV10": 0.734, "r²SCAN": 0.565, "PBEsol": 0.513, "LDA": 0.651, "one-shot HSE06": 0.455}, {"member": "ZrO2", "r²SCAN+rVV10": 0.67, "r²SCAN": 0.522, "PBEsol": 0.472, "LDA": 0.59, "one-shot HSE06": 0.433}, {"member": "Hf0.5Zr0.5O2", "note": "The bare film that its change counts from is only metastable, 0.30 J/m² over one that has left the phase, in r²SCAN+rVV10.", "r²SCAN+rVV10": 0.662, "r²SCAN": 0.508, "PBEsol": 0.461, "LDA": 0.571, "one-shot HSE06": 0.416}], "agreement": {"margin": 0.02, "all methods": {"on_each_member's_sign": {"agree": 3, "disagree": 0}, "on_each_pair's_order": {"agree": 2, "disagree": 0, "too_close_to_tell": 1}}, "r²SCAN against r²SCAN+rVV10": {"on_each_member's_sign": {"agree": 3, "disagree": 0}, "on_each_pair's_order": {"agree": 2, "disagree": 0, "too_close_to_tell": 1}, "mean_difference": -0.157, "mean_absolute_difference_as_percent_of_the_mean_size": 22.8, "mean_absolute_difference_in_changes_between_members_as_percent_of_their_mean_size": 29.2}, "PBEsol against r²SCAN+rVV10": {"on_each_member's_sign": {"agree": 3, "disagree": 0}, "on_each_pair's_order": {"agree": 2, "disagree": 0, "too_close_to_tell": 1}, "mean_difference": -0.207, "mean_absolute_difference_as_percent_of_the_mean_size": 30.0, "mean_absolute_difference_in_changes_between_members_as_percent_of_their_mean_size": 31.9}, "LDA against r²SCAN+rVV10": {"on_each_member's_sign": {"agree": 3, "disagree": 0}, "on_each_pair's_order": {"agree": 2, "disagree": 0, "too_close_to_tell": 1}, "mean_difference": -0.0847, "mean_absolute_difference_as_percent_of_the_mean_size": 12.3, "mean_absolute_difference_in_changes_between_members_as_percent_of_their_mean_size": 15.3}, "one-shot HSE06 against r²SCAN+rVV10": {"on_each_member's_sign": {"agree": 3, "disagree": 0}, "on_each_pair's_order": {"agree": 2, "disagree": 0, "too_close_to_tell": 1}, "mean_difference": -0.254, "mean_absolute_difference_as_percent_of_the_mean_size": 36.9, "mean_absolute_difference_in_changes_between_members_as_percent_of_their_mean_size": 58.3}}}, {"quantity": "the film's energy over the compound's usual crystal, against free HCl and H2O at 0 K, in meV per cation", "methods_and_checks": ["Single points, in VASP unless another code is named, on r²SCAN+rVV10 structures that the learned potential PET-MAD searched, at 0 K with static nuclei. One-shot HSE06 is HSE06's energy and levels on r²SCAN+rVV10's orbitals, without self-consistency. It hasn't been checked against measurements. A search with twice the effort, from another seed, found a lower form, by over 0.02 J/m², in 3 of 34 films with an ending or moved ions that keep their phase. The largest gain was 0.09 J/m², or 8% of their mean surface energy. The records give the forms so found, but a film with no such start may have missed as much."], "members": [{"member": "HfO2", "note": "A film that we count as having left this phase is 0.09 J/m² lower in r²SCAN+rVV10.", "r²SCAN+rVV10": 338.4, "r²SCAN": 309.5, "PBEsol": 282.0, "LDA": 301.4, "one-shot HSE06": 285.9}, {"member": "ZrO2", "r²SCAN+rVV10": 256.5, "r²SCAN": 232.1, "PBEsol": 216.3, "LDA": 226.8, "one-shot HSE06": 223.1}, {"member": "Hf0.5Zr0.5O2", "note": "The bare film that its change counts from is only metastable, 0.30 J/m² over one that has left the phase, in r²SCAN+rVV10.", "r²SCAN+rVV10": 286.0, "r²SCAN": 260.7, "PBEsol": 240.0, "LDA": 249.6, "one-shot HSE06": 245.9}], "agreement": {"margin": 3.0, "all methods": {"on_each_member's_sign": {"agree": 3, "disagree": 0}, "on_each_pair's_order": {"agree": 3, "disagree": 0}}, "r²SCAN against r²SCAN+rVV10": {"on_each_member's_sign": {"agree": 3, "disagree": 0}, "on_each_pair's_order": {"agree": 3, "disagree": 0}, "mean_difference": -26.2, "mean_absolute_difference_as_percent_of_the_mean_size": 8.9, "mean_absolute_difference_in_changes_between_members_as_percent_of_their_mean_size": 5.5}, "PBEsol against r²SCAN+rVV10": {"on_each_member's_sign": {"agree": 3, "disagree": 0}, "on_each_pair's_order": {"agree": 3, "disagree": 0}, "mean_difference": -47.5, "mean_absolute_difference_as_percent_of_the_mean_size": 16.2, "mean_absolute_difference_in_changes_between_members_as_percent_of_their_mean_size": 19.8}, "LDA against r²SCAN+rVV10": {"on_each_member's_sign": {"agree": 3, "disagree": 0}, "on_each_pair's_order": {"agree": 3, "disagree": 0}, "mean_difference": -34.4, "mean_absolute_difference_as_percent_of_the_mean_size": 11.7, "mean_absolute_difference_in_changes_between_members_as_percent_of_their_mean_size": 8.9}, "one-shot HSE06 against r²SCAN+rVV10": {"on_each_member's_sign": {"agree": 3, "disagree": 0}, "on_each_pair's_order": {"agree": 3, "disagree": 0}, "mean_difference": -42.0, "mean_absolute_difference_as_percent_of_the_mean_size": 14.3, "mean_absolute_difference_in_changes_between_members_as_percent_of_their_mean_size": 23.3}}}, {"quantity": "the film's gap, in eV", "methods_and_checks": ["Single points, in VASP unless another code is named, on r²SCAN+rVV10 structures that the learned potential PET-MAD searched, at 0 K with static nuclei. One-shot HSE06 is HSE06's energy and levels on r²SCAN+rVV10's orbitals, without self-consistency. The crystals' ionisation energies in HSE06, one-shot or self-consistent, against 9 from photoemission on oxides and GaN: 7% off on average (our mark is 10%), and 3 are too large in size; the changes between them are 71% off (mark 50%), and 24 of 27 go the right way. This missed our marks. A search with twice the effort, from another seed, found a lower form, by over 0.02 J/m², in 3 of 34 films with an ending or moved ions that keep their phase. The largest gain was 0.09 J/m², or 8% of their mean surface energy. The records give the forms so found, but a film with no such start may have missed as much. One-shot gaps are wider than self-consistent ones by 10% in TiO2, 32% in CeO2, and within 5% of them in our other compounds that had both."], "members": [{"member": "HfO2", "note": "A film that we count as having left this phase is 0.09 J/m² lower in r²SCAN+rVV10.", "r²SCAN+rVV10": 4.09, "one-shot HSE06": 5.22}, {"member": "ZrO2", "r²SCAN+rVV10": 3.89, "one-shot HSE06": 5.04}, {"member": "Hf0.5Zr0.5O2", "note": "The bare film that its change counts from is only metastable, 0.30 J/m² over one that has left the phase, in r²SCAN+rVV10.", "r²SCAN+rVV10": 3.89, "one-shot HSE06": 5.05}], "agreement": {"margin": 0.05, "one-shot HSE06 against r²SCAN+rVV10": {"on_each_member's_sign": {"agree": 3, "disagree": 0}, "on_each_pair's_order": {"agree": 2, "disagree": 0, "too_close_to_tell": 1}, "mean_difference": 1.15, "mean_absolute_difference_as_percent_of_the_mean_size": 29.0, "mean_absolute_difference_in_changes_between_members_as_percent_of_their_mean_size": 15.0}}}, {"quantity": "the crystal's ionisation energy through the film's faces, as their mean, in eV", "methods_and_checks": ["Single points, in VASP unless another code is named, on r²SCAN+rVV10 structures that the learned potential PET-MAD searched, at 0 K with static nuclei. One-shot HSE06 is HSE06's energy and levels on r²SCAN+rVV10's orbitals, without self-consistency. The crystals' ionisation energies in HSE06, one-shot or self-consistent, against 9 from photoemission on oxides and GaN: 7% off on average (our mark is 10%), and 3 are too large in size; the changes between them are 71% off (mark 50%), and 24 of 27 go the right way. This missed our marks. A search with twice the effort, from another seed, found a lower form, by over 0.02 J/m², in 3 of 34 films with an ending or moved ions that keep their phase. The largest gain was 0.09 J/m², or 8% of their mean surface energy. The records give the forms so found, but a film with no such start may have missed as much. One-shot gaps are wider than self-consistent ones by 10% in TiO2, 32% in CeO2, and within 5% of them in our other compounds that had both."], "members": [{"member": "HfO2", "note": "A film that we count as having left this phase is 0.09 J/m² lower in r²SCAN+rVV10.", "r²SCAN+rVV10": 9.17, "one-shot HSE06": 9.88}, {"member": "ZrO2", "r²SCAN+rVV10": 8.99, "one-shot HSE06": 9.71}, {"member": "Hf0.5Zr0.5O2", "note": "The bare film that its change counts from is only metastable, 0.30 J/m² over one that has left the phase, in r²SCAN+rVV10.", "r²SCAN+rVV10": 9.0, "one-shot HSE06": 9.71}], "agreement": {"margin": 0.05, "one-shot HSE06 against r²SCAN+rVV10": {"on_each_member's_sign": {"agree": 3, "disagree": 0}, "on_each_pair's_order": {"agree": 2, "disagree": 0, "too_close_to_tell": 1}, "mean_difference": 0.713, "mean_absolute_difference_as_percent_of_the_mean_size": 7.9, "mean_absolute_difference_in_changes_between_members_as_percent_of_their_mean_size": 5.6}}}, {"quantity": "the mean surface stress, in N/m", "methods_and_checks": ["Single points, in VASP unless another code is named, on r²SCAN+rVV10 structures that the learned potential PET-MAD searched, at 0 K with static nuclei. One-shot HSE06 is HSE06's energy and levels on r²SCAN+rVV10's orbitals, without self-consistency. It hasn't been checked against measurements. A search with twice the effort, from another seed, found a lower form, by over 0.02 J/m², in 3 of 34 films with an ending or moved ions that keep their phase. The largest gain was 0.09 J/m², or 8% of their mean surface energy. The records give the forms so found, but a film with no such start may have missed as much."], "members": [{"member": "HfO2", "note": "A film that we count as having left this phase is 0.09 J/m² lower in r²SCAN+rVV10.", "r²SCAN+rVV10": 1.39}, {"member": "ZrO2", "r²SCAN+rVV10": 0.56}, {"member": "Hf0.5Zr0.5O2", "note": "The bare film that its change counts from is only metastable, 0.30 J/m² over one that has left the phase, in r²SCAN+rVV10.", "r²SCAN+rVV10": 0.33}]}]}